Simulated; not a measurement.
{"formula": "NbP2Se8", "space_group": "P-4n2", "property": "refractive index and optical absorption", "method": {"name": "r²SCAN+rVV10 by independent particles, moved to HSE06's gap, without excitons, local fields, phonons or spin–orbit coupling", "program": "dft", "known_error": "In our tests on 54 crystals with direct gaps over 1.2 eV, it missed the refractive index measured below the gap by 3% on average, while Abbe numbers were about a quarter too high, and absorption near the edge was often only half the measured."}, "notes": ["The onsets share the error of HSE06's gap. In our tests on 150 semiconductors to which it gave 1 to 4 eV, HSE06 missed the measured gap by 0.3 eV on average, and was up to about 1 eV too narrow in ionic ones.", "The remaining notes are on the crystal's structure and ground state.", "The gap in r²SCAN+rVV10 is typically 20 to 30% too narrow, by our tests."], "caution": "Some of these results are doubtful; see the notes after them.", "structure": {"cell": {"a": 12.739, "c": 7.61}, "sites": [["Nb", "4f", 0.0809, 0.4191, 0.25], ["P", "8i", 0.078, 0.1727, 0.0745], ["Se", "8i", 0.0128, 0.772, 0.2977], ["Se", "8i", 0.0177, 0.8533, 0.8273], ["Se", "8i", 0.0619, 0.5653, 0.0009], ["Se", "8i", 0.1905, 0.2916, 0.0085]], "relaxed_in": "r²SCAN+rVV10", "starting_structure": "a guess, made by putting other elements into another crystal's structure, and relaxing or resizing it with learned potentials"}, "values": {"refractive_index_at_long_wavelengths": 2.68, "electronic_permittivity": 7.2, "refractive_index_at_589_nm": 3.03, "refractive_index_at_589_nm_by_polarisation": {"across c": 3.16, "along c": 2.76}, "birefringence_at_long_wavelengths": 0.268, "birefringence_at_589_nm": 0.407, "abbe_number": null, "onset_of_direct_absorption_at_1_per_μm_eV": 1.84, "onset_above_band_gap_eV": 0.11, "onset_of_direct_absorption_at_10_per_μm_eV": 2.71, "direct_absorption_at_589_nm_per_μm": 4.9, "efficiency_of_an_ideal_solar_cell_0.5_μm_thick_by_direct_absorption_percent": 24.3}, "ground_state": {"method": "r²SCAN+rVV10", "program": "dft", "energy_above_hull_meV_per_atom": 0, "magnetic_order": "none"}, "notes_on_the_results": {"notes": ["Every transition is moved up by 0.58 eV, which makes the least direct gap 1.78 eV, as in HSE06. The band gap in HSE06 is 1.73 eV, and without phonons nothing is absorbed between the two.", "The transition across r²SCAN+rVV10's least direct gap, at A, is forbidden or nearly so: its Kane energy 2|p|²/m is under 0.01 eV. The first transition at that point whose mean Kane energy is 1 eV or more lies 1.45 eV higher.", "Some polarisation reaches 1 per μm at 1.82 eV, and at 2.18 eV all of them do, a spread of 0.35 eV. By axis, it is first reached at 1.82 eV across c and 2.18 eV along c.", "Up to 9 eV, the mean ε₂, smoothed by 0.1 eV, has a peak of 8.3 at 4.4 eV.", "Light of 589 nm lies above the direct gap, so the index there is the real part of a complex one, which we haven't tested and which can change fast with the wavelength. The mean index rises by 0.1360 from 656 to 486 nm, for an Abbe number of 14.9, which doesn't count, since the crystal absorbs at or near those wavelengths.", "Sunlight (AM1.5G) offers 21.6 mA/cm² above the band gap of 1.73 eV, of which a film 500 nm thick on a mirror, with no reflection at its front, absorbs 18.5 by direct transitions. With only the radiative loss of a perfect absorber with that gap, a film's efficiency would be 24.3%."]}, "run_times": {"this_property": ["HSE06 single point with band energies (44 atoms, 4 k-points, bands at 4 k-points): 2.4 min on 32 vCPUs (Intel Xeon).", "r²SCAN+rVV10 single point with independent-particle optics (44 atoms, 16 k-points, 540 bands, k·p interpolation between the k-points): 56 s on 16 vCPUs (AMD EPYC).", "r²SCAN+rVV10 single point with independent-particle optics (44 atoms, 16 k-points, 1 k-point for the optics, 87 empty bands): 2.0 min on 16 vCPUs (Intel Xeon).", "Together these used 2.1 vCPU-hours."]}}